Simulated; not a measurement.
{"formula": "CaZnO2", "space_group": "Pnma", "property": "dielectric response", "method": {"name": "r²SCAN perturbation theory, at 0 K", "program": "dft", "known_error": "In our tests against measurements, in r²SCAN, electronic permittivities of main-group and closed-shell compounds were typically 4% too high (65 crystals), and static ones under 20 were 4% off (85, mostly measured at room temperature)."}, "notes": ["The indices and the reflectance, at normal incidence, hold well below the gap and above the vibrations, and the polarisability is by Clausius and Mossotti's relation. A single permittivity is a mean over directions, and the single index and the reflectance follow from the mean electronic permittivity. The principal indices are listed lowest first, and the birefringence is their spread.", "Tensors have x along a and y in the plane of a and b, and a Born tensor is that of the atom at its site's listed position, with a row for each direction of the field. An element's sites are numbered in the structure's order.", "The listed frequencies are harmonic, at Γ and transverse, with each degenerate set given once. Stability away from Γ wasn't calculated.", "The remaining notes are on the crystal's structure and ground state.", "The gap in r²SCAN is typically 20 to 30% too narrow, by our tests."], "values": {"static_permittivity": 19.9, "electronic_permittivity": 4.02, "ionic_permittivity": 15.9, "refractive_index": 2.01, "principal_refractive_indices": [1.998, 2.005, 2.013], "birefringence": 0.015, "reflectance_below_the_gap": 0.112, "electronic_polarisability_Å3_per_formula_unit": 5.7, "static_permittivity_tensor": [[25.5, 0, 0], [0, 12.6, 0], [0, 0, 21.7]], "electronic_permittivity_tensor": [[4.02, 0, 0], [0, 3.99, 0], [0, 0, 4.05]], "born_charges_e": [{"site": "Ca", "mean": 2.42, "tensor": [[2.41, 0, -0.03], [0, 2.49, 0], [-0.13, 0, 2.37]]}, {"site": "Zn", "mean": 2.08, "tensor": [[2.08, 0, 0.15], [0, 1.99, 0], [0.15, 0, 2.18]]}, {"site": "O1", "mean": -2.23, "tensor": [[-2.45, 0, -0.3], [0, -1.96, 0], [-0.11, 0, -2.27]]}, {"site": "O2", "mean": -2.28, "tensor": [[-2.04, 0, 0.01], [0, -2.52, 0], [0.01, 0, -2.28]]}], "infrared_active_frequencies_cm-1": [90, 107, 146, 156, 208, 225, 230, 277, 282, 300, 302, 362, 409, 433, 499, 537, 605], "permittivity_that_each_adds": [2.55, 3.88, 0.75, 0.01, 1.53, 0.03, 0.71, 0.28, 2.1, 1.15, 0.84, 1.01, 0.75, 0.26, 0.0, 0.03, 0.04], "other_optical_frequencies_cm-1": [52, 96, 101, 107, 133, 157, 157, 172, 176, 183, 186, 227, 227, 234, 263, 265, 281, 307, 330, 348, 408, 412, 432, 432, 433, 471, 524, 630], "highest_polar_longitudinal_frequency_cm-1": 632}, "structure": {"cell": {"a": 5.58, "b": 3.183, "c": 10.709}, "sites": [["Ca", "4c", 0.1255, 0.25, 0.1417], ["Zn", "4c", 0.3705, 0.25, 0.8887], ["O", "4c", 0.1081, 0.25, 0.7446], ["O", "4c", 0.2471, 0.25, 0.4803]], "relaxed_in": "r²SCAN", "starting_structure": "a calculated one from the Alexandria database"}, "ground_state": {"method": "r²SCAN", "program": "dft", "energy_above_hull_meV_per_atom": 34, "magnetic_order": "none"}, "notes_on_the_results": {"notes": ["Of the 15.9 that the ions add to the mean permittivity, 3.88 comes from the vibration at 107 cm⁻¹ (kinetic energy 63% Zn, 21% O and 15% Ca), 2.55 from that at 90 cm⁻¹ (75% Zn and 18% Ca) and 2.10 from that at 282 cm⁻¹ (74% O and 25% Ca). The polar vibrations' mean frequency, weighted by what each adds and taken over inverse squares, is 140 cm⁻¹.", "The lowest optical vibration's kinetic energy is 70% Zn, 20% Ca and 11% O, and the highest one's 91% O.", "The structure's symmetry forbids piezoelectricity."]}, "run_times": {"this_property": ["r²SCAN DFPT Γ-point phonons, permittivity and Born charges with their ground state (16 atoms, 80 k-points, further k-points of its own for the field's response): 37 s on 16 vCPUs (AMD EPYC)."]}}